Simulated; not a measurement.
{"step": "CH2CC* → CHCC* + H*", "face": "Ir(211)", "about": "Part of a network of reactions for the thermal atomic layer deposition of Ir on itself. The slab was cut from the crystal at rev-vdW-DF2's lattice (a = 3.859 Å), and is 8.5 Å thick, with its lowest 50% of atoms held. It has (111) terraces three atoms wide, between (100) steps. In rev-vdW-DF2's tests of this slab with Cl, CO and an adatom, a finer k-mesh than the energies' moved an energy of adsorption by up to 0.008 eV (0.4%), a wider cell (where the site was the same) by 0.009 eV (0.5%), and more held layers by 0.02 eV (1.2%), where the percentages are of those energies' mean size.", "method": "Plane-wave PAW DFT in our DFT code. rev-vdW-DF2 made the structures and vibrations, from starts that learned potentials proposed, and r²SCAN+rVV10, optB88-vdW and RPBE are single points on those structures. optB88-vdW is close kin to rev-vdW-DF2, so their agreement shows little, and RPBE has no dispersion, so it binds large fragments too weakly. A star marks what is adsorbed. Each fragment is alone in its cell on a clean face, where a film that grows is crowded and rough. Energies are electronic, with no zero-point energy unless they say so. The slab is Ir72, with its lowest 36 atoms held, in a cell of 1.09 nm² by 25 Å, with a dipole correction. Its k-mesh is 2×2 shifted for structures and 3×3 shifted for energies, which are extrapolated from a Gaussian smearing of 0.2 eV. Each energy had a search for lower electronic states. rev-vdW-DF2's also tested for a magnet, and the other methods have spin only where it found one. Wavenumbers are with the slab held still, so by the reduced mass the stretch of a bond to one of its atoms is too low, by up to about half where that atom is much the lighter. Reactants and products are each at their lowest found, and apart, from runs that aren't among those timed here. Atoms count as bonded within 1.22 times the sum of their covalent radii plus 0.1 Å, and hollows of different stacking aren't told apart.", "search": "The learned potential PET-MAD began 18 scans and 40 guesses with the bonds half made, and refined the lowest, which it also tried at 24 other places. Another learned potential climbed from 32 copies of the lowest tops. DFT tried 4 of the lowest paths, and a lower one may exist. Moves between sites and conformers are taken to be faster than the step. One calculator jumped between all these structures, which is the likely cause of any warning on its trajectory's energy.", "known_errors": ["Against 15 barriers of small molecules on Ru, Rh, Ir and NiAl, derived from measurements (three are those of functionals that match molecular beams, one of them RPBE), the mean absolute error was 0.41 eV (46% of the mean size) in rev-vdW-DF2, 0.50 (55%) in r²SCAN+rVV10, 0.35 (39%) in optB88-vdW and 0.16 (18%) in RPBE. On average rev-vdW-DF2 put the 7 from the gas 0.56 eV (77%) too low, the 5 splittings on the surface 0.29 eV (31%) too low and the 3 recombinations 0.28 eV (22%) too high. In rev-vdW-DF2, 29 differences between them of over 0.2 eV (0.87 on average) were 58% off, and 86% had the right sign. So rev-vdW-DF2 missed our pass mark (0.2 eV and 25%, with differences under 50% off and 85% right in sign). RPBE met it. Trends between faces are barely tested. No measured case had a halogen, a precursor or a large ligand, or was on Mo or a silicide.", "A random 162 steps were searched again on PET-MAD alone, about three times as hard and from another seed. In rev-vdW-DF2 its top was over 0.1 eV lower (about 14% of a typical barrier) in 24, and that much higher in 11. Only 10 of the lower ones were converged saddles that lead to the products, and those were at most 0.5 eV lower.", "As a test of the program alone, VASP made r²SCAN+rVV10 single points on the same structures for 1099 steps of smaller fragments without spin. Its barriers differed from our DFT code's by a mean 0.004 eV (0.6% of their mean size), and by at most 0.03."], "outcome": "The top is a saddle that was converged on DFT's forces, with a negative curvature along its mode. DFT relaxations from its two sides gave the structures before and after it. Those could stop at 0.05 eV/Å, so either may be a shelf and no true minimum.", "top_above_the_reactants_eV": {"rev-vdW-DF2": 1.15, "r²SCAN+rVV10": 1.12, "optB88-vdW": 1.24, "RPBE": 1.21, "range": "0.12 eV, 10% of their mean size (0.12 eV without RPBE)"}, "reaction_energy_eV": {"rev-vdW-DF2": 0.33, "r²SCAN+rVV10": 0.26, "optB88-vdW": 0.41, "RPBE": 0.39, "range": "0.15 eV, 43% of their mean size (0.15 eV without RPBE)", "signs": "agree"}, "rates": {"about": "By transition-state theory, at kT/h over the highest in free energy of the top and the two sides, with no tunnelling, diffusion or count of equivalent paths. Where two fragments meet, a constant is per site, and is to be multiplied by both coverages. The adsorbate's atoms vibrate harmonically on a rigid slab, with imaginary modes and those under 50 cm⁻¹ raised to that, which understates the entropy of what is loosely bound.", "°C": [200, 300, 400], "forward": {"rev-vdW-DF2_zero_point_change_to_the_top_eV": -0.17, "rev-vdW-DF2_prefactor_over_the_top_at_300_°C_per_s": "1.3e+13", "log10_rate_constant_per_s": {"rev-vdW-DF2": [2.6, 4.5, 5.9], "r²SCAN+rVV10": [2.9, 4.8, 6.1], "optB88-vdW": [1.6, 3.7, 5.2], "RPBE": [1.9, 4.0, 5.4], "range": [1.3, 1.1, 0.9], "range_without_RPBE": [1.3, 1.1, 0.9]}}, "backward": {"rev-vdW-DF2_zero_point_change_to_the_top_eV": 0.0, "rev-vdW-DF2_prefactor_over_the_top_at_300_°C_per_s": "6.1e+12", "log10_rate_constant_per_s": {"rev-vdW-DF2": [4.1, 5.6, 6.7], "r²SCAN+rVV10": [3.6, 5.2, 6.4], "optB88-vdW": [3.9, 5.4, 6.6], "RPBE": [4.0, 5.6, 6.7], "range": [0.5, 0.4, 0.3], "range_without_RPBE": [0.5, 0.4, 0.3]}}}, "in_rev-vdW-DF2": {"apart": {"CH2CC*": "C to 3 Ir; C to 2 Ir; C to 1 Ir", "CHCC*": "C to 3 Ir; C to 2 Ir (×2)", "H*": "H to 2 Ir"}, "along_the_path": {"before": {"eV_against_the_top_on_the_structures_mesh": -1.16, "parting_C3–H5_Å": 1.09, "bonded": "C to 3 Ir; C to 2 Ir; C to 1 Ir"}, "top": {"eV_against_the_top_on_the_structures_mesh": 0.0, "parting_C3–H5_Å": 1.47, "bonded": "C to 3 Ir; C to 2 Ir (×2); H to 1 Ir"}, "after": {"eV_against_the_top_on_the_structures_mesh": -0.77, "parting_C3–H5_Å": 2.91, "bonded": "C to 3 Ir; C to 2 Ir (×2); H to 2 Ir"}}, "at_the_top": {"bonds_to_the_slab_Å": {"C1–Ir(s)": [2.02, 2.07, 2.07], "C2–Ir(s)": [2.16, 2.17], "C3–Ir(s)": [2.12, 2.24], "H5–Ir(s)": [1.7]}, "own_bonds_Å": {"C1–C2": 1.4, "C2–C3": 1.38, "C3–H4": 1.09}, "bader_charge_e": -0.55, "bader_charges_e": {"C1": -0.29, "C2": -0.26, "C3": -0.12, "H4": 0.13, "H5": -0.01}, "work_function_eV": {"clean": 5.53, "with_it": 5.03}, "d_band_centre_of_the_bonded_atoms_when_clean_eV": -2.1, "largest_move_of_a_slab_atom_Å": 0.16, "wavenumbers_cm-1": "735i 275 296 344 402 418 461 507 553 799 950 1056 1535 1858 3087", "structure_Å": "C1 0.00 0.00 0.10; C2 -0.73 -0.91 0.87; C3 -1.35 -1.78 1.74; H4 -1.27 -1.93 2.82; H5 -2.81 -1.64 1.76; Ir(s) 0.88 -1.15 -1.37; Ir(s) -1.29 0.66 -1.37; Ir(s) 1.20 1.48 -0.57; Ir(s) -2.76 -1.14 0.13; Ir(s) -0.60 -2.93 0.13"}}, "run_times": ["a search for a fragment's poses with the learned potential PET-MAD (77 atoms): 474 s on 16 vCPUs (Intel Xeon).", "a search for a step's saddles with the learned potential PET-MAD (77 atoms): 1,000 s on 16 vCPUs (AMD EPYC).", "rev-vdW-DF2 search for a saddle and its ends in our DFT code, with the learned potential PET-MAD choosing the steps, 2 runs (77 atoms): 810 to 4,112 s each on 16 vCPUs (AMD EPYC, Intel Xeon).", "rev-vdW-DF2 relaxation of a slab in our DFT code (72 atoms): 37 s on 16 vCPUs (AMD EPYC).", "rev-vdW-DF2 single point on a slab in our DFT code, with a search for lower electronic states, 3 runs (72 to 77 atoms): 23 to 495 s each on 16 vCPUs (AMD EPYC, Intel Xeon).", "r²SCAN+rVV10 single point on a slab in our DFT code, with a search for lower electronic states, 2 runs (72 to 77 atoms): 120 to 201 s each on 16 vCPUs (AMD EPYC).", "optB88-vdW single point on a slab in our DFT code, with a search for lower electronic states, 2 runs (72 to 77 atoms): 48 to 55 s each on 16 vCPUs (AMD EPYC).", "RPBE single point on a slab in our DFT code, with a search for lower electronic states, 2 runs (72 to 77 atoms): 37 to 54 s each on 16 vCPUs (AMD EPYC).", "searches for saddles and their ends with a learned potential, and not DFT (77 atoms): 17 s on one shared H100.", "rev-vdW-DF2 force constants of an adsorbate by finite differences in our DFT code (77 atoms): 486 s on 16 vCPUs (AMD EPYC)."]}